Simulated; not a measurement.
{"material": "monolayer MoSi₂N₄ on WSi₂(110)", "family": "contacts to monolayer semiconductors", "design": {"channel": "MoSi2N4", "contact": "WSi2", "face": null}, "system": "monolayer MoSi₂N₄ on WSi₂(110)", "channel": "MoSi₂N₄", "contact": "WSi₂", "contact_structure": "C11b", "contact_face": "(110)", "method": "One unstrained sheet on a slab of the contact, relaxed in r²SCAN+rVV10 by our DFT code, with 0.1 eV of Gaussian smearing, from a structure that the learned potential PET-MAD had chosen and relaxed. The free sheet's HSE06 band edges, with spin–orbit shifts from r²SCAN in VASP, are placed by the electrostatic potential at the sheet's innermost atoms. The values are the cells' weighted mean.", "check_against_measurements": {"summary": "Against published spectra of 18 monolayers on clean conductors (such as those of Bruix et al.), hole barriers were 0.20 eV off (root mean square, and 0.64 at worst), and the change from one channel to another 0.13 eV off, while three monolayer transistors' electron barriers (Xing et al. and Liu et al.) were 0.16 to 0.63 eV under the calculated ones. The change from one contact to another is much less sure: in those spectra it was 0.23 eV off, no better than predicting no change (0.20), and in devices, mostly of thicker flakes that were calculated as one sheet, it was 0.34 eV off against 0.42, a gain that rests on one laboratory's series, with only 5 of 14 large calculated changes measured at half their size or more. One more measured contact gave no result, as its relaxation didn't settle. A later comparison, with one spectrum each of MoSSe, WSSe, PtTe₂, phosphorene, arsenene and PbI₂ (such as that of Sakano et al.), was worse: their hole barriers were 0.38 eV off (0.73 for phosphorene), and a change of channel 0.41 eV, against 0.73 for predicting none. Beyond those, only the dichalcogenides of Mo and W, PtSe₂, InSe and GaSe were compared. The other properties, the metallic compounds and most of the other contacts weren't.", "properties": {"electron barrier": {"bar": "missed, with an error of 0.23 eV in a change of contact in spectra, against 0.20 for predicting no change, though it met the bar in devices and, over all the spectra, for a change of channel", "least_change_taken_as_resolved": "0.45 eV"}, "hole barrier": {"bar": "missed, with an error of 0.23 eV in a change of contact in spectra, against 0.20 for predicting no change, though it met the bar in devices and, over all the spectra, for a change of channel", "least_change_taken_as_resolved": "0.45 eV"}}, "failed": {"a barrier's change between two contacts, against spectra": "an error in a change of 0.23 eV, against a bar of 0.40 and 0.20 for predicting no change, though it beat that against devices"}}, "limits": "This is an ideal, clean and static contact to an undoped sheet, unlike a metal that is evaporated straight onto one. The free sheet's edges are moved rigidly, which leaves out the contact's screening of the gap and the mixing of their states. Barriers read from transistors can be far lower. Only pure Fe, Co and Ni have spin, and no charge density wave is looked for, though a contact's free top layer can relax into one. The sheet can shift one thin slab's work function by up to about 0.3 eV.", "definitions": "The electron barrier is the sheet's conduction edge less the Fermi level, and the hole barrier the Fermi level less its valence edge. The spacing is between the two facing planes of atoms. The work of separation parts the two without letting either relax.", "free_sheet": {"structure": "MoSi₂N₄ type (α₁)", "lattice_A": [2.889, 2.889], "ionisation_energy_eV": 5.873, "electron_affinity_eV": 3.496}, "values": {"electron_barrier_eV": 0.402, "hole_barrier_eV": 1.975, "work_function_of_slab_underside_eV": 4.335, "vacuum_level_change_on_adding_sheet_eV": -0.437, "rigid_work_of_separation_J_per_m2": 0.392, "spacing_between_outer_planes_A": 3.509}, "cells": [{"contact_thickness": "4 planes", "contact_strains": [-0.0194, -0.0265], "area_A2": 50.61, "weight": 0.5, "values": {"electron_barrier_eV": 0.44, "hole_barrier_eV": 1.937, "work_function_of_slab_underside_eV": 4.357, "vacuum_level_change_on_adding_sheet_eV": -0.423, "rigid_work_of_separation_J_per_m2": 0.39, "spacing_between_outer_planes_A": 3.527}, "largest_force_eV_per_A": 0.009, "structure_from_learned_potential": {"cell_A": [[-1.445, 7.507, 0.0], [-5.779, -5.004, 0.0], [0.0, 0.0, 31.234]], "symbols": ["Mo", "N", "Si", "N", "N", "Si", "N", "Mo", "N", "Si", "N", "N", "Si", "N", "Mo", "N", "Si", "N", "N", "Si", "N", "Mo", "N", "Si", "N", "N", "Si", "N", "Mo", "N", "Si", "N", "N", "Si", "N", "Mo", "N", "Si", "N", "N", "Si", "N", "Mo", "N", "Si", "N", "N", "Si", "N", "W", "W", "W", "Si", "Si", "Si", "Si", "Si", "Si", "W", "W", "W", "Si", "Si", "Si", "Si", "Si", "Si", "W", "W", "W", "Si", "Si", "Si", "Si", "Si", "Si", "W", "W", "W", "Si", "Si", "Si", "Si", "Si", "Si"], "positions_A": [[-9.622, -1.665, 20.736], [-9.621, 0.005, 21.995], [-9.621, 0.004, 23.73], [-8.176, -0.83, 24.234], [-9.617, 0.001, 19.473], [-9.621, 0.002, 17.748], [-8.18, -0.835, 17.218], [-11.065, 0.838, 20.736], [-11.067, 2.507, 21.994], [-11.066, 2.506, 23.729], [-9.621, 1.672, 24.234], [-11.071, 2.504, 19.47], [-11.064, 2.506, 17.743], [-9.62, 1.671, 17.253], [-8.176, 0.837, 20.734], [-8.178, 2.507, 21.995], [-8.177, 2.506, 23.73], [-6.732, 1.672, 24.234], [-8.174, 2.505, 19.474], [-8.177, 2.508, 17.747], [-6.736, 1.678, 17.224], [-9.622, 3.34, 20.732], [-9.623, 5.009, 21.994], [-9.621, 5.008, 23.729], [-8.176, 4.175, 24.234], [-9.624, 5.015, 19.471], [-9.622, 5.007, 17.743], [-8.174, 4.176, 17.26], [-5.289, 0.836, 20.734], [-5.289, 2.506, 21.995], [-5.288, 2.506, 23.73], [-3.842, 1.673, 24.234], [-5.294, 2.504, 19.476], [-5.29, 2.506, 17.753], [-3.846, 1.673, 17.252], [-6.733, 3.34, 20.737], [-6.733, 5.01, 21.995], [-6.732, 5.008, 23.73], [-5.287, 4.175, 24.234], [-6.732, 5.016, 19.478], [-6.732, 5.009, 17.756], [-5.289, 4.173, 17.256], [-8.178, 5.844, 20.734], [-8.178, 7.511, 21.993], [-8.177, 7.51, 23.728], [-6.732, 6.677, 24.234], [-8.178, 7.511, 19.459], [-8.177, 7.51, 17.732], [-6.726, 6.674, 17.22], [0.006, -0.007, 13.821], [-2.882, 3.342, 13.819], [-4.343, -0.837, 13.82], [-3.824, -3.315, 14.031], [-6.725, 0.014, 13.938], [-2.388, 0.852, 13.98], [-3.395, 5.831, 13.974], [-4.824, 1.652, 13.972], [-0.5, 2.481, 13.967], [-5.779, 0.834, 11.605], [-1.445, 1.668, 11.605], [-2.889, -2.502, 11.605], [-3.844, 2.509, 11.652], [-5.289, -1.661, 11.652], [-0.955, -0.827, 11.652], [-1.934, 4.163, 11.652], [-3.379, -0.007, 11.652], [-4.824, -4.178, 11.652], [-4.334, -0.834, 9.397], [0.0, 0.0, 9.397], [-2.889, 3.336, 9.397], [-2.4, 0.841, 9.338], [-5.289, 4.178, 9.338], [-6.733, 0.007, 9.338], [-0.49, 2.495, 9.338], [-3.379, 5.831, 9.338], [-4.824, 1.661, 9.338], [-2.889, -2.502, 7.174], [-5.779, 0.834, 7.174], [-1.445, 1.668, 7.174], [-2.4, 6.68, 7.0], [-3.844, 2.509, 7.0], [-5.289, -1.661, 7.0], [-6.268, 3.329, 7.0], [-1.934, 4.163, 7.0], [-3.379, -0.007, 7.0]]}, "structure_after_dft": {"cell_A": [[-1.445, 7.507, 0.0], [-5.779, -5.004, 0.0], [0.0, 0.0, 31.234]], "symbols": ["Mo", "N", "Si", "N", "N", "Si", "N", "Mo", "N", "Si", "N", "N", "Si", "N", "Mo", "N", "Si", "N", "N", "Si", "N", "Mo", "N", "Si", "N", "N", "Si", "N", "Mo", "N", "Si", "N", "N", "Si", "N", "Mo", "N", "Si", "N", "N", "Si", "N", "Mo", "N", "Si", "N", "N", "Si", "N", "W", "W", "W", "Si", "Si", "Si", "Si", "Si", "Si", "W", "W", "W", "Si", "Si", "Si", "Si", "Si", "Si", "W", "W", "W", "Si", "Si", "Si", "Si", "Si", "Si", "W", "W", "W", "Si", "Si", "Si", "Si", "Si", "Si"], "positions_A": [[-9.631, -1.672, 20.805], [-9.63, -0.004, 22.049], [-9.63, -0.004, 23.784], [-8.186, -0.838, 24.28], [-9.629, -0.004, 19.558], [-9.631, -0.004, 17.823], [-8.185, -0.839, 17.323], [-11.074, 0.831, 20.805], [-11.075, 2.498, 22.049], [-11.075, 2.498, 23.784], [-9.63, 1.664, 24.28], [-11.075, 2.498, 19.56], [-11.074, 2.499, 17.826], [-9.629, 1.666, 17.335], [-8.185, 0.83, 20.804], [-8.186, 2.498, 22.05], [-8.186, 2.498, 23.784], [-6.741, 1.664, 24.28], [-8.185, 2.498, 19.563], [-8.186, 2.5, 17.83], [-6.743, 1.667, 17.33], [-9.63, 3.333, 20.805], [-9.63, 5.001, 22.049], [-9.63, 5.001, 23.784], [-8.186, 4.166, 24.28], [-9.631, 5.002, 19.561], [-9.629, 5.0, 17.826], [-8.183, 4.168, 17.345], [-5.297, 0.83, 20.804], [-5.296, 2.498, 22.049], [-5.296, 2.498, 23.784], [-3.852, 1.664, 24.28], [-5.298, 2.498, 19.561], [-5.297, 2.499, 17.828], [-3.852, 1.666, 17.334], [-6.741, 3.333, 20.806], [-6.741, 5.001, 22.05], [-6.741, 5.001, 23.784], [-5.296, 4.166, 24.28], [-6.74, 5.002, 19.563], [-6.74, 5.0, 17.831], [-5.298, 4.166, 17.337], [-8.186, 5.835, 20.805], [-8.186, 7.503, 22.049], [-8.186, 7.503, 23.783], [-6.741, 6.669, 24.28], [-8.185, 7.502, 19.556], [-8.185, 7.503, 17.821], [-6.738, 6.668, 17.327], [0.003, -0.003, 13.698], [-2.888, 3.34, 13.695], [-4.338, -0.834, 13.696], [-3.829, -3.318, 13.872], [-6.723, 0.016, 13.844], [-2.386, 0.855, 13.869], [-3.396, 5.825, 13.861], [-4.833, 1.648, 13.862], [-0.502, 2.481, 13.859], [-5.779, 0.834, 11.515], [-1.445, 1.668, 11.515], [-2.889, -2.502, 11.515], [-3.844, 2.509, 11.544], [-5.289, -1.661, 11.544], [-0.955, -0.827, 11.544], [-1.934, 4.163, 11.544], [-3.379, -0.007, 11.544], [-4.824, -4.178, 11.544], [-4.334, -0.834, 9.264], [0.0, 0.0, 9.264], [-2.889, 3.336, 9.264], [-2.4, 0.841, 9.234], [-5.289, 4.178, 9.234], [-6.733, 0.007, 9.234], [-0.49, 2.495, 9.234], [-3.379, 5.831, 9.234], [-4.824, 1.661, 9.234], [-2.889, -2.502, 7.085], [-5.779, 0.834, 7.085], [-1.445, 1.668, 7.085], [-2.4, 6.68, 6.912], [-3.844, 2.509, 6.912], [-5.289, -1.661, 6.912], [-6.268, 3.329, 6.912], [-1.934, 4.163, 6.912], [-3.379, -0.007, 6.912]]}}, {"contact_thickness": "5 planes", "contact_strains": [-0.0194, -0.0265], "area_A2": 50.61, "weight": 0.5, "values": {"electron_barrier_eV": 0.364, "hole_barrier_eV": 2.013, "work_function_of_slab_underside_eV": 4.313, "vacuum_level_change_on_adding_sheet_eV": -0.451, "rigid_work_of_separation_J_per_m2": 0.394, "spacing_between_outer_planes_A": 3.492}, "largest_force_eV_per_A": 0.01, "structure_from_learned_potential": {"cell_A": [[-1.445, 7.507, 0.0], [-5.779, -5.004, 0.0], [0.0, 0.0, 33.55]], "symbols": ["Mo", "N", "Si", "N", "N", "Si", "N", "Mo", "N", "Si", "N", "N", "Si", "N", "Mo", "N", "Si", "N", "N", "Si", "N", "Mo", "N", "Si", "N", "N", "Si", "N", "Mo", "N", "Si", "N", "N", "Si", "N", "Mo", "N", "Si", "N", "N", "Si", "N", "Mo", "N", "Si", "N", "N", "Si", "N", "W", "W", "W", "Si", "Si", "Si", "Si", "Si", "Si", "W", "W", "W", "Si", "Si", "Si", "Si", "Si", "Si", "W", "W", "W", "Si", "Si", "Si", "Si", "Si", "Si", "W", "W", "W", "Si", "Si", "Si", "Si", "Si", "Si", "W", "W", "W", "Si", "Si", "Si", "Si", "Si", "Si"], "positions_A": [[-11.069, -0.857, 23.048], [-11.069, 0.811, 24.31], [-11.067, 0.81, 26.045], [-9.622, -0.024, 26.55], [-11.071, 0.818, 21.786], [-11.07, 0.813, 20.057], [-9.622, -0.019, 19.573], [-12.513, 1.644, 23.051], [-12.512, 3.314, 24.31], [-12.512, 3.311, 26.045], [-11.066, 2.478, 26.549], [-12.509, 3.312, 21.788], [-12.513, 3.314, 20.063], [-11.072, 2.478, 19.535], [-9.625, 1.646, 23.05], [-9.624, 3.313, 24.308], [-9.623, 3.312, 26.044], [-8.177, 2.479, 26.549], [-9.625, 3.314, 21.777], [-9.624, 3.316, 20.05], [-8.174, 2.48, 19.538], [-11.067, 4.147, 23.049], [-11.069, 5.816, 24.31], [-11.068, 5.814, 26.045], [-9.622, 4.98, 26.549], [-11.065, 5.816, 21.789], [-11.069, 5.82, 20.062], [-9.627, 4.99, 19.543], [-6.733, 1.646, 23.051], [-6.734, 3.314, 24.309], [-6.733, 3.312, 26.045], [-5.288, 2.478, 26.55], [-6.739, 3.312, 21.785], [-6.734, 3.316, 20.058], [-5.288, 2.481, 19.567], [-8.18, 4.146, 23.049], [-8.18, 5.815, 24.31], [-8.178, 5.814, 26.045], [-6.733, 4.98, 26.55], [-8.185, 5.815, 21.791], [-8.181, 5.818, 20.068], [-6.738, 4.985, 19.566], [-9.624, 6.65, 23.052], [-9.624, 8.319, 24.311], [-9.622, 8.316, 26.045], [-8.177, 7.482, 26.55], [-9.624, 8.325, 21.792], [-9.624, 8.321, 20.07], [-8.182, 7.485, 19.571], [-0.007, -0.006, 16.098], [-2.883, 3.332, 16.097], [-4.329, -0.829, 16.098], [-3.833, -3.318, 16.272], [-6.711, 0.023, 16.334], [-2.39, 0.849, 16.233], [-3.393, 5.818, 16.258], [-4.839, 1.66, 16.263], [-0.492, 2.482, 16.264], [-5.779, 0.834, 13.881], [-1.445, 1.668, 13.881], [-2.889, -2.502, 13.881], [-3.844, 2.509, 13.941], [-5.289, -1.661, 13.941], [-0.955, -0.827, 13.941], [-1.934, 4.163, 13.941], [-3.379, -0.007, 13.941], [-4.824, -4.178, 13.941], [-4.334, -0.834, 11.647], [0.0, 0.0, 11.647], [-2.889, 3.336, 11.647], [-2.4, 0.841, 11.639], [-5.289, 4.178, 11.639], [-6.733, 0.007, 11.639], [-0.49, 2.495, 11.639], [-3.379, 5.831, 11.639], [-4.824, 1.661, 11.639], [-2.889, -2.502, 9.407], [-5.779, 0.834, 9.407], [-1.445, 1.668, 9.407], [-2.4, 6.68, 9.342], [-3.844, 2.509, 9.342], [-5.289, -1.661, 9.342], [-6.268, 3.329, 9.342], [-1.934, 4.163, 9.342], [-3.379, -0.007, 9.342], [-2.889, 3.336, 7.185], [-4.334, -0.834, 7.185], [0.0, 0.0, 7.185], [-6.733, 0.007, 7.0], [-2.4, 0.841, 7.0], [-3.844, -3.329, 7.0], [-4.824, 1.661, 7.0], [-0.49, 2.495, 7.0], [-3.379, 5.831, 7.0]]}, "structure_after_dft": {"cell_A": [[-1.445, 7.507, 0.0], [-5.779, -5.004, 0.0], [0.0, 0.0, 33.55]], "symbols": ["Mo", "N", "Si", "N", "N", "Si", "N", "Mo", "N", "Si", "N", "N", "Si", "N", "Mo", "N", "Si", "N", "N", "Si", "N", "Mo", "N", "Si", "N", "N", "Si", "N", "Mo", "N", "Si", "N", "N", "Si", "N", "Mo", "N", "Si", "N", "N", "Si", "N", "Mo", "N", "Si", "N", "N", "Si", "N", "W", "W", "W", "Si", "Si", "Si", "Si", "Si", "Si", "W", "W", "W", "Si", "Si", "Si", "Si", "Si", "Si", "W", "W", "W", "Si", "Si", "Si", "Si", "Si", "Si", "W", "W", "W", "Si", "Si", "Si", "Si", "Si", "Si", "W", "W", "W", "Si", "Si", "Si", "Si", "Si", "Si"], "positions_A": [[-11.077, -0.864, 23.11], [-11.077, 0.804, 24.355], [-11.077, 0.803, 26.089], [-9.632, -0.031, 26.585], [-11.078, 0.805, 21.866], [-11.076, 0.803, 20.132], [-9.63, -0.03, 19.652], [-12.522, 1.637, 23.11], [-12.521, 3.305, 24.354], [-12.522, 3.305, 26.089], [-11.077, 2.472, 26.585], [-12.52, 3.304, 21.864], [-12.522, 3.305, 20.129], [-11.077, 2.47, 19.628], [-9.632, 1.638, 23.11], [-9.632, 3.305, 24.354], [-9.632, 3.306, 26.088], [-8.188, 2.472, 26.585], [-9.632, 3.305, 21.861], [-9.632, 3.306, 20.126], [-8.184, 2.47, 19.632], [-11.077, 4.139, 23.11], [-11.077, 5.807, 24.355], [-11.077, 5.808, 26.089], [-9.632, 4.973, 26.585], [-11.076, 5.807, 21.868], [-11.078, 5.809, 20.136], [-9.635, 4.977, 19.635], [-6.742, 1.638, 23.11], [-6.743, 3.306, 24.355], [-6.743, 3.306, 26.089], [-5.298, 2.471, 26.585], [-6.744, 3.305, 21.865], [-6.742, 3.306, 20.131], [-5.297, 2.472, 19.642], [-8.188, 4.139, 23.11], [-8.188, 5.807, 24.355], [-8.188, 5.808, 26.089], [-6.743, 4.974, 26.585], [-8.189, 5.807, 21.867], [-8.188, 5.808, 20.134], [-6.744, 4.975, 19.641], [-9.632, 6.642, 23.112], [-9.632, 8.31, 24.355], [-9.632, 8.31, 26.089], [-8.188, 7.476, 26.585], [-9.631, 8.312, 21.868], [-9.631, 8.309, 20.136], [-8.189, 7.475, 19.643], [-0.005, -0.001, 16.049], [-2.886, 3.332, 16.052], [-4.332, -0.829, 16.049], [-3.833, -3.318, 16.204], [-6.721, 0.016, 16.208], [-2.392, 0.848, 16.176], [-3.388, 5.819, 16.193], [-4.839, 1.658, 16.195], [-0.495, 2.484, 16.197], [-5.779, 0.834, 13.849], [-1.445, 1.668, 13.849], [-2.889, -2.502, 13.849], [-3.844, 2.509, 13.887], [-5.289, -1.661, 13.887], [-0.955, -0.827, 13.887], [-1.934, 4.163, 13.887], [-3.379, -0.007, 13.887], [-4.824, -4.178, 13.887], [-4.334, -0.834, 11.586], [0.0, 0.0, 11.586], [-2.889, 3.336, 11.586], [-2.4, 0.841, 11.583], [-5.289, 4.178, 11.583], [-6.733, 0.007, 11.583], [-0.49, 2.495, 11.583], [-3.379, 5.831, 11.583], [-4.824, 1.661, 11.583], [-2.889, -2.502, 9.32], [-5.779, 0.834, 9.32], [-1.445, 1.668, 9.32], [-2.4, 6.68, 9.281], [-3.844, 2.509, 9.281], [-5.289, -1.661, 9.281], [-6.268, 3.329, 9.281], [-1.934, 4.163, 9.281], [-3.379, -0.007, 9.281], [-2.889, 3.336, 7.122], [-4.334, -0.834, 7.122], [0.0, 0.0, 7.122], [-6.733, 0.007, 6.964], [-2.4, 0.841, 6.964], [-3.844, -3.329, 6.964], [-4.824, 1.661, 6.964], [-0.49, 2.495, 6.964], [-3.379, 5.831, 6.964]]}}], "run_times": ["starting structure from the learned potential PET-MAD, 2 runs (85 to 94 atoms): 71 to 91 s each on 16 vCPUs (AMD EPYC).", "r²SCAN+rVV10 relaxation in our DFT code, 2 runs (85 to 94 atoms): 634 to 754 s each on 16 vCPUs (AMD EPYC, Intel Xeon).", "r²SCAN+rVV10 single point in our DFT code, 2 runs (85 to 94 atoms): 129 to 176 s each on 60 vCPUs (AMD EPYC).", "r²SCAN+rVV10 single points on the whole and its two parts in our DFT code, 2 runs (85 to 94 atoms): 128 to 311 s each on 16 vCPUs (AMD EPYC, Intel Xeon)."]}